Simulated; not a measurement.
{"formula": "Ba2Pt3Zn5", "space_group": "Ibam", "property": "relaxed structure and formation energy", "method": {"name": "r²SCAN", "program": "our DFT code", "known_error": "On alloys and other crystals with few anions or none in our tests, it missed measured formation enthalpies by 0.05 eV per atom and volumes by 1.5% on average. Its competing phases and elements may have used any of our builds. Put on one zero, their energies agreed within 0.13 meV per atom in nine of ten, but about one magnetic run in fifty ended in another state."}, "notes": ["A learned potential took the relaxation's first steps, and DFT finished it. No distortion of lower symmetry was looked for, except any that an order of spins or orbitals brings, so the crystal may be unstable against one.", "The values with spin–orbit coupling rest on a further run, with no atom moved. All the others leave it out. In our tests on six compounds, our DFT code and VASP differed by 0.01 eV per atom on average in the coupling's effect on the formation energy.", "The hull is built from a list of measured and predicted phases of these elements, in the same method. Most of those were relaxed by a learned potential and then loosely by DFT, which in a few left the potential's cell as it was.", "In our tests the cohesive energies of 22 transition metals missed by 0.4 eV per atom on average, and a compound carries its elements' errors in proportion.", "The states at the Fermi level are averaged over about 0.1 eV.", "A label such as Pt1 counts that element's sites, in the structure's order.", "The formation energy is relative to bcc Ba, fcc Pt and hcp Zn.", "Our list of phases has no other structure of this formula, so none was compared."], "values": {"formation_energy_eV_per_atom": -0.595, "energy_above_hull_meV_per_atom": 44, "cohesive_energy_eV_per_atom": 3.44, "band_gap_eV": 0.0, "states_at_fermi_level_per_eV_per_atom": 0.37, "unenhanced_sommerfeld_coefficient_mJ_per_K2_per_mol_of_atoms": 0.87, "density_g_per_cm3": 9.37, "volume_Å3_per_atom": 21.04, "magnetic_order": "none", "formation_energy_with_spin_orbit_eV_per_atom": -0.567, "band_gap_with_spin_orbit_eV": 0.0, "states_at_fermi_level_with_spin_orbit_per_eV_per_atom": 0.38, "dimensions_of_bonding": 3, "is_polar": false, "nearest_neighbours_Å": {"Pt–Zn": 2.56, "Ba–Pt": 3.35}, "neighbours": {"Ba": "6 Pt at 3.35 to 3.48 Å and 11 Zn at 3.36 to 3.70 Å", "Pt1": "4 Zn at 2.56 Å, 2 Pt at 3.10 Å and 4 Ba at 3.35 Å", "Pt2": "5 Zn (2 at 2.56, 1 at 2.61 and 2 at 2.62 Å) and 4 Ba (2 at 3.37, 1 at 3.42 and 1 at 3.48 Å)", "Zn1": "4 Pt at 2.62 Å, 4 Zn (2 at 3.00 and 2 at 3.10 Å) and 4 Ba at 3.54 Å [distorted cuboctahedron]", "Zn2": "2 Pt at 2.56 Å, 5 Zn (2 at 2.68, 1 at 3.00 and 2 at 3.10 Å) and 4 Ba (2 at 3.45 and 2 at 3.48 Å) [1 more Pt at 3.47 Å]", "Zn3": "3 Pt (2 at 2.56 and 1 at 2.61 Å), 2 Zn at 2.68 Å and 5 Ba at 3.36 to 3.70 Å"}, "lowest_mixture_of_other_formulas": [{"formula": "BaPt2Zn3", "space_group": "Cmcm", "share_of_atoms": 0.6, "formation_energy_eV_per_atom": -0.664, "structure_is_from": "Alexandria"}, {"formula": "BaPtZn2", "space_group": "Cmcm", "share_of_atoms": 0.4, "formation_energy_eV_per_atom": -0.602, "structure_is_by_analogy": true}], "energy_above_that_mixture_meV_per_atom": 44}, "structure": {"cell": {"a": 10.49, "b": 12.947, "c": 6.196}, "sites": [["Ba", "8j", 0.2377, 0.1242, 0], ["Pt", "4a", 0, 0, 0.25], ["Pt", "8j", 0.1361, 0.3803, 0], ["Zn", "4b", 0.5, 0, 0.25], ["Zn", "8g", 0, 0.2682, 0.25], ["Zn", "8j", 0.1149, 0.8726, 0]], "relaxed_in": "r²SCAN", "before_relaxation": {"source": "a calculated one from the Alexandria database", "space_group": "C2/c", "cell": {"a": 12.296, "b": 12.873, "c": 6.449, "beta": 121.31}, "sites": [["Ba", "8f", 0.2402, 0.1241, 0.2417], ["Pt", "4e", 0, 0.006, 0.25], ["Pt", "8f", 0.1319, 0.3776, 0.1331], ["Zn", "4e", 0, 0.2604, 0.25], ["Zn", "4e", 0, 0.5, 0.25], ["Zn", "4e", 0, 0.7352, 0.25], ["Zn", "8f", 0.1193, 0.1239, 0.6264]]}}, "notes_on_the_results": {"notes": ["The crystal's relaxation began in space group C2/c with 20 atoms in the primitive cell, and ended within 0.03 Å of the higher symmetry of space group Ibam.", "No lower state came from starting with parallel or opposed spins."]}, "run_times": {"relaxation_and_ground_state": ["The learned potential PET-MAD, first guess at the structure, which DFT may not use (20 atoms): 10 s on 4 vCPUs (AMD EPYC).", "Our DFT code, r²SCAN single point (20 atoms, 24 k-points, spin-polarised): 46 s on 4 vCPUs (Intel Xeon).", "Our DFT code, r²SCAN single point, 11 runs (light settings): from 11 s (20 atoms, 96 k-points) to 75 s (20 atoms, 90 k-points, spin-polarised) on 16 vCPUs (Intel Xeon), summing to 6.2 min.", "Our DFT code, r²SCAN relaxation, 2 runs (20 atoms): 55 s (245 k-points, 4 steps) and 56 s (90 k-points, 7 steps) on 16 vCPUs (Intel Xeon).", "Our DFT code, r²SCAN single point with band energies (20 atoms, 120 k-points, bands at 189 k-points): 2.2 min on 16 vCPUs (Intel Xeon).", "Our DFT code, r²SCAN single point with density of states (20 atoms, 45 k-points, 360-point k-mesh for the density of states): 44 s on 16 vCPUs (Intel Xeon).", "Our DFT code, r²SCAN+SOC single point with density of states (20 atoms, 45 k-points, 360-point k-mesh for the density of states): 2.2 min on 16 vCPUs (Intel Xeon).", "Together these used 3.6 vCPU-hours."]}}